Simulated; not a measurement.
{"material": "amorphous Sn₄₅Zn₂₃Ge₂₁Si₁₁ oxide", "nominal_atomic_percent": {"Ge": 7.58, "O": 63.9, "Si": 3.97, "Sn": 16.25, "Zn": 8.3}, "how_its_cells_were_made": "The learned potential PET-MAD-S 1.6 cooled 6 melts of about 99 atoms (starting temperature 3300 to 3900 K) at 72 to 86 K/ps, with its pressure corrected to DFT's, to 45% of their starting temperature, and then to 300 K in a few ps. VASP, in r²SCAN+rVV10 without spin, then relaxed each glass's atoms and volume at 0 K. Springs kept the hot anions from pairing. So fast a quench leaves more disorder than a real glass has, and the composition may really crystallise or unmix.", "cells": 6, "density": {"method": "The volume that VASP's r²SCAN+rVV10 gave after the learned potential's quench.", "known_error": "It was 4% from the measured density (root mean square) in 45 oxide glasses and dense films.", "g_per_cm3": 5.32}, "thermal_conductivity": {"method": "Calculated by the harmonic theory of Allen and Feldman, in r²SCAN+rVV10 without spin, by our plane-wave PAW DFT code. That relaxed each cell's atoms again at its volume, to 0.003 eV/Å, and found its force constants by perturbation theory, at 500 eV and Γ. They were interpolated to 4×4×4 wavevectors, with the long-ranged forces of the Born charges. A mode's diffusivity sums its couplings to the others by the heat flux, and we gave that sum's delta function a Gaussian's standard deviation of 1.1 to 1.2 meV, which is four spacings of the lower half of the modes. The modes have Bose–Einstein statistics, and the structure is frozen at every temperature. Anharmonicity, the long free paths of sound waves, any electrons' heat and a film's interfaces are left out.", "known_error": "It usually reads low, and it failed its check on films. For about 55 bulk oxide glasses at room temperature, it gave a median 0.8 of the measured value, and 0.65 to 1.1 for eight in ten. About a quarter of those were measured as diffusivities, which we multiplied by our own heat capacities. For 19 oxide and nitride films the median was 0.8 too, but that range was 0.5 to 1.6, and it predicted the changes between one laboratory's films no better than assuming none. In–Zn and In–Ga–Zn oxides read 0.45 to 0.75, and no oxide of Hf or Zr could be checked. Other temperatures are nearly unchecked, and the cold values can be much lower still, as Si₃N₄'s was at 100 K.", "numerical_tests": "In tests on three to fourteen oxide cells each, other k-points, a higher cutoff or HSE06 moved the value at 300 K by under 2%. Twice the atoms moved Al₂O₃'s by 2%, and SiO₂'s by −1 ± 8%. VASP's force constants, with our own sum, agreed within 3% in two cells.", "at_300_k_w_per_m_k": 0.673, "its_standard_error_over_the_cells": 0.01, "by_cell_at_300_k_w_per_m_k": {"1": 0.635, "2": 0.666, "3": 0.677, "4": 0.652, "5": 0.741, "6": 0.668}, "thermal_diffusivity_at_300_k_mm2_per_s": 0.288, "by_temperature_w_per_m_k": {"100 K": 0.391, "150 K": 0.507, "200 K": 0.584, "250 K": 0.636, "300 K": 0.673, "400 K": 0.719, "500 K": 0.745, "600 K": 0.761}}, "minimum_thermal_conductivity": {"method": "Cahill and Pohl's formula, for comparison, with the speeds of sound from Voigt's averages of VASP's r²SCAN+rVV10 elastic constants. For those a learned potential proposed how the ions follow a strain.", "known_error": "For about 75 oxides and nitrides, the value at 300 K was a median 1.0 times the measured one, and 0.7 to 1.6 for eight in ten. Such cells' Young's moduli average about a fifth under the measured ones, so the speeds are probably a tenth low.", "longitudinal_and_transverse_speeds_km_per_s": [4.88, 2.62], "at_300_k_w_per_m_k": 0.92, "at_high_temperature_w_per_m_k": 1.0}, "thermodynamics": {"method": "Our harmonic sums over the same r²SCAN+rVV10 modes of our DFT code, at constant volume.", "known_error": "They weren't checked against measurements. They leave out anharmonicity, expansion, the glass transition and the configurational entropy.", "heat_capacity_j_per_g_k": {"100 K": 0.188, "150 K": 0.276, "200 K": 0.345, "250 K": 0.398, "300 K": 0.438, "400 K": 0.493, "500 K": 0.525, "600 K": 0.545}, "vibrational_entropy_at_300_k_j_per_k_and_mole_of_atoms": 19.6, "zero_point_energy_mev_per_atom": 73.5}, "vibrations": {"method": "Our sums over the same harmonic r²SCAN+rVV10 modes and Allen–Feldman diffusivities of our DFT code, with the cells pooled. A participation ratio is 1 where all atoms share a mode's energy equally.", "known_error": "They weren't checked against measurements. In four cells of various glasses, VASP's wavenumbers agreed within about 5 cm⁻¹ (root mean square). So small a cell describes the lowest band poorly, and overstates a localised mode's participation ratio.", "columns": ["per cent of the modes", "their mean diffusivity in mm²/s", "per cent of the conductivity at 300 K", "their mean participation ratio at Γ", "per cent of the infrared intensity at Γ, by the Born charges of every cell"], "by_wavenumber_per_cm": {"0 to 100": [9.4, 0.545, 24.2, 0.26, 1.1], "100 to 200": [19.2, 0.386, 33.8, 0.36, 5.0], "200 to 300": [16.3, 0.27, 18.7, 0.39, 9.8], "300 to 400": [11.1, 0.181, 7.7, 0.3, 11.1], "400 to 500": [11.4, 0.161, 6.0, 0.24, 15.6], "500 to 600": [10.7, 0.189, 5.6, 0.22, 17.1], "600 to 700": [7.2, 0.136, 2.2, 0.14, 9.9], "700 to 800": [6.1, 0.105, 1.1, 0.08, 9.6], "800 to 900": [3.9, 0.071, 0.4, 0.06, 8.3], "900 to 1000": [2.8, 0.063, 0.2, 0.05, 6.0], "1000 to 1100": [1.7, 0.077, 0.1, 0.04, 6.3], "1100 to 1200": [0.1, 0.028, 0.0, 0.02, 0.3]}}, "dielectric_response": {"method": "Perturbation theory in r²SCAN+rVV10 by our DFT code, on a shifted 2×2×2 mesh, with the ions' part from the harmonic modes at Γ. One soft mode can dominate that part in a cell, so these are medians over every cell.", "known_error": "These weren't themselves checked against measurements. In 356 oxide cells both constants were a median 2% above those of a method in VASP, whose static constant erred by about 25% against measured oxides. That one was 1.6 to 1.8 times too high for five of nine films with much La or Zr, and only 0.4 to 0.6 of the four highest measured constants, those of Nb₂O₅, SrTa₂O₆, LaLuO₃ and a bismuth borate.", "electronic_dielectric_constant": 3.62, "static_dielectric_constant": 11.8, "mean_born_charges_e": {"Ge": 3.5, "O": -1.92, "Si": 3.4, "Sn": 3.95, "Zn": 2.2}}, "run_times": ["r²SCAN+rVV10 relaxation, perturbation theory with a field and Allen–Feldman sums in our DFT code, 6 runs (97 to 100 atoms): 556 to 690 s each on 16 vCPUs (AMD EPYC)."]}